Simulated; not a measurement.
{"formula": "K2CaTiO4", "space_group": "Pmn2_1", "property": "effective masses", "method": {"name": "r²SCAN without spin–orbit coupling or phonons, as the bare bands' conductivity masses, averaged over each edge's carriers at 300 K", "program": "The DFT code and BoltzTraP2 26.3.1", "known_error": "We have no test on bands as narrow as its holes', whose masses depend strongly on the functional, and whose real carriers often hop as small polarons, while in our tests the electrons' masses of 12 semiconductors were 8% off HSE06's."}, "notes": ["A carrier's mass is the harmonic mean over directions.", "The distance to the next band is the least at one k-point, among the states within 0.1 eV of the edge.", "Coordinates of k are in the reciprocal axes of the conventional cell.", "The remaining notes are on the crystal's structure and ground state.", "In a wide-gap oxide of Ti, V, Nb, Ta, Mo or W, the gap in r²SCAN is typically 0 to 15% below the measured edge of absorption, by our tests."], "values": {"electron_mass_mₑ": 0.69, "electron_masses_by_direction_mₑ": {"along c": 0.62, "along a": 0.69, "along b": 0.78}, "electron_density_of_states_mass_mₑ": 0.68, "effective_density_of_conduction_states_at_300_K_per_cm3": 1.4e+19, "conduction_bottom_at": "Γ", "distance_to_the_next_conduction_band_eV": 1.14, "hole_mass_mₑ": 14, "hole_masses_by_direction_mₑ": {"along b": 7.0, "along c": 28, "along a": 33}, "hole_density_of_states_mass_mₑ": 16, "effective_density_of_valence_states_at_300_K_per_cm3": 1.5e+21, "valence_top_at": "zone-boundary point k = (0, 0.5, 0)", "distance_to_the_next_valence_band_eV": 0.0}, "structure": {"cell": {"a": 7.037, "b": 7.106, "c": 5.913}, "sites": [["K", "4b", 0.243, 0.1643, 0], ["Ca", "2a", 0, 0.3664, 0.4852], ["Ti", "2a", 0, 0.6622, 0.9792], ["O", "2a", 0, 0.4325, 0.1158], ["O", "2a", 0, 0.6296, 0.6766], ["O", "4b", 0.2203, 0.7916, 0.0472]], "relaxed_in": "r²SCAN", "starting_structure": "a calculated one from the Alexandria database"}, "ground_state": {"method": "r²SCAN", "program": "dft", "energy_above_hull_meV_per_atom": 83, "magnetic_order": "none"}, "run_times": {"this_property": ["r²SCAN single point with band energies (16 atoms, 36 k-points, bands at 39 k-points): 47 s on 4 vCPUs (Intel Xeon).", "r²SCAN single point with band energies, 4 runs (16 atoms, 36 k-points): from 24 s (bands at 88 k-points) to 45 s (bands at 320 k-points) on 16 vCPUs (Intel Xeon), summing to 2.2 min.", "BoltzTraP2, band interpolation and Boltzmann transport (16 atoms, 7 bands, 258 irreducible k-points): 4 s on 4 vCPUs (AMD EPYC).", "Together these used 39 vCPU-minutes."]}}